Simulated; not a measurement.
{"formula": "ZrO2", "space_group": "P4_2/nmc", "property": "point defect", "of": {"defect": "K on Zr's site"}, "method": {"name": "HSE06 supercell at one k-point, with the atoms relaxed from where r²SCAN left them after a search in PBEsol, and corrected for its size, with r²SCAN's changes of energy in a larger supercell of 144 atoms", "program": "VASP 6.6.1, with our DFT code for the band gap and the permittivities, and pydefect 0.10.1 for the correction", "known_error": "This sort of defect wasn't checked systematically, but donors' levels deeper than 0.1 eV were 0.3 eV from measured ones on average, and anion vacancies' 0.5 eV; it binds localised holes less deeply than our study in r²SCAN, by up to 2 eV in the widest gaps; those tests had no larger supercell and no relaxation in the hybrid. This method failed a later check on impurities of many sorts, though it would have passed without the cases in Ge. It missed 11 of 52 measured levels, and we allowed at most a fifth. With each missed one put at a band edge, it was off by 17% of the gap on average, and a guess of mid-gap by 24%. That leaves out 54 more, which it hadn't settled or hadn't been run for. Of the 33 in hosts other than Ge it missed 2, and was off by 9%, against that guess's 24%."}, "notes": ["Charges from −1 to −3 were calculated, in a supercell of 60 atoms whose images lie 9.6 Å apart. There, at one mean-value k-point, away from Γ, VASP relaxed 13 defect structures with PBEsol, and then, with r²SCAN, the best at each charge that the defect held. A relaxation stops, often at its first step in the second functional, once it is predicted to gain under 4 meV more in the first or 8 meV in the second, and that gain is counted. One that runs out of steps may have up to 50 meV left. The size correction (after Kumagai and Oba) uses a static permittivity of 18 to 75 by axis.", "This K has no valence electron left to give once the defect's charge is −3, so at −1 the further holes are on the host's atoms. Only the nearest neighbours are listed, so longer bonds may be left out.", "The remaining notes are on the crystal's structure and ground state.", "The gap in r²SCAN is typically 20 to 30% too narrow, by our tests."], "caution": "Some of these results are doubtful; see the notes after them.", "values": {"host_band_gap_eV": 5.72, "stable_charges": [0, -1, -3], "further_charges_may_be_stable": true, "transition_levels": [{"charges": "0/-1", "above_valence_band_eV": null, "below_conduction_band_eV": null}, {"charges": "-1/-3", "above_valence_band_eV": 1.35, "below_conduction_band_eV": 4.37}]}, "structure": {"origin_choice": 2, "cell": {"a": 3.601, "c": 5.228}, "sites": [["Zr", "2a", 0.75, 0.25, 0.75], ["O", "4d", 0.25, 0.25, 0.0532]], "relaxed_in": "r²SCAN", "starting_structure": "a calculated one from the Materials Project"}, "ground_state": {"method": "r²SCAN", "program": "our DFT code", "energy_above_hull_meV_per_atom": 27, "magnetic_order": "none"}, "notes_on_the_results": {"notes": ["VASP then relaxed the perfect cell and four of the defect's structures in HSE06, on the same lattice. The perfect cell's atoms hardly moved. The valence-band top is the perfect cell's highest level, moved by r²SCAN's step from its k-point to the true top. The gap of 5.72 eV is HSE06's by our DFT code on r²SCAN's structure, plus the 0.01 eV by which relaxing widened it at the cell's k-point.", "With r²SCAN, VASP also relaxed the states that are stable or nearly so in a larger supercell, of 144 atoms whose images lie 12.7 Å apart, and corrected them likewise. That changed their energies by −0.08 eV at −1, +0.06 eV at −2 and +0.16 eV at −3. HSE06 wasn't run in that cell, and its energies at those charges are given the same changes. A still larger cell might move a level by up to as much again, either way.", "As the Fermi level rises through the gap, the defect's charge goes from 0 to −1, then −3. (0/−1) isn't settled: at a charge of 0, its hole might trap itself in so polar a crystal, and no distortion that would trap it was calculated. (−1/−3) lies 1.35 eV above the valence-band top and 4.37 eV below the conduction-band bottom. It takes more than one electron at once (negative U), and there the charge −2 lies 0.16 eV higher. It isn't known whether the defect can turn positive.", "Counting from the valence-band top, the study from r²SCAN's energies, in HSE06's gap of 5.71 eV on r²SCAN's structure, has (0/−1) not settled; (−1/−2) at 1.18 eV; (−2/−3) at 1.25 eV. That study's energy at a charge of −2 isn't plain r²SCAN's, whose self-interaction tends to spread a carrier. The trapped hole's energy is taken from its orbital, as calculated in the same structure without that carrier.", "At a charge of −3, it has 8 O at 2.46 to 2.57 Å, where Zr had 8 O at 2.07 to 2.40 Å. At a charge of −1, it has 7 O at 2.29 to 2.53 Å, where Zr had 8 O at 2.07 to 2.40 Å (of which 1 O is now 3.00 Å away), and lies 0.4 Å off the site, and one O atom has moved 1.5 Å off its site, and two O have formed a bond of 1.44 Å.", "The defect's own relaxation in HSE06 gained 0.04 eV at −1, 0.03 eV at −2 and 0.01 eV at −3. With self-interaction taken out, the study in r²SCAN traps a hole 1.25 eV from the valence-band top, at a charge of −2. Methods can differ by half an eV or more on such a carrier, even on one structure.", "The following capture's numbers are only for information, and aren't settled, since one of its two states isn't counted as stable. At a charge of −1 the defect can capture an electron from the conduction-band bottom, which frees 4.21 eV. The atoms then rearrange, by 13.6 amu^½ Å in mass-weighted distance, and give 4.43 eV to phonons, which is more than that, so it gives off no light. Of that relaxation, 0.32 eV is the correction for the cell's size, mostly for the ions' polarisation beyond it. The motion and its forces are only those within the cell. An atom moves by 1.5 Å or more, so that distance is too long if a like site lies nearer. By the forces that set off that motion, the phonons' mean energy is 12 meV, and so the Huang–Rhys factor is 379. The two states' parabolas cross 0.00 eV up, which is the classical barrier to capture without light. Any error in HSE06's gap passes into these energies. This capture is at the level (−1/−2), 1.51 eV above the valence-band top and 4.21 eV below the conduction-band bottom. That isn't among the levels above, since the state at a charge of −2 misses being stable by 0.16 eV where it comes nearest. In that state, with one unpaired electron and 88% of the atoms' spin on two O, it has 8 O at 2.47 to 2.65 Å, where Zr had 8 O at 2.07 to 2.40 Å, and one O atom has moved 0.8 Å away from the defect's site.", "HSE06 often makes so wide a gap too narrow, by a few tenths of an eV or, in the widest, by over 2 eV, so levels may lie further from one edge or both than is given, and one just inside the true gap may be missed.", "The functionals r²SCAN and HSE06 agree that this defect can turn negative (an acceptor level), but not on its charges: in r²SCAN it is stable at a charge of 0, −1, −2 and −3; in HSE06 at 0, −1 and −3. A level counts here however deep it is, and needn't dope the crystal. Further charges may be stable in each. No level has a value in two of them. These results aren't independent: the hybrid starts from r²SCAN's structures and spins and tries no other charge, and r²SCAN takes HSE06's band edges. The defect wasn't calculated in DD-RSH-CAM.", "Across a series of dopants on Zr's site in this crystal, r²SCAN, HSE06 and DD-RSH-CAM mostly agree on the trend of the levels that all three give as values. Among 11 dopants, 37 pairs of those levels have the same charges and lie at least 5% of the gap apart in some functional, and all three put 35 of these pairs in the same order. That leaves out any level that one of them doesn't settle, on which they may agree less. On whether a dopant can turn positive, negative, both or neither anywhere in the gap, they agree for 9 of the 9 whose stable charges all three give.", "The remaining notes are on the crystal's structure and ground state.", "The crystal lies 27 meV per atom above another structure of this formula, a measured one (COD 2300296) in space group P2_1/c."]}, "run_times": {"this_property": ["Our DFT code, r²SCAN single point (6 atoms, 150 k-points): 6 s on 4 vCPUs (Intel Xeon).", "Our DFT code, HSE06 single point with band energies (6 atoms, 72 k-points, bands at 4 k-points): 11 s on 16 vCPUs (AMD EPYC).", "Our DFT code, r²SCAN single point with band energies (6 atoms, 256 k-points, bands at 4 k-points): 9 s on 4 vCPUs (Intel Xeon).", "Our DFT code, r²SCAN DFPT Γ-point phonons, permittivity and Born charges with their ground state (6 atoms, 150 k-points, further k-points of its own for the field's response): 19 s on 4 vCPUs (AMD EPYC).", "pydefect, finite-size charge corrections, 34 runs: 2 to 3 s each on 4 vCPUs, summing to 73 s.", "Its runs, timed or not, include those on the perfect crystal, and the semilocal search for the defect's structures."]}}